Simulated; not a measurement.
{"formula": "YIr3B", "space_group": "Pm-3m", "property": "optical response and colour of a metal", "method": {"name": "r²SCAN", "program": "dft", "known_error": "In our tests on 21 metals, its reflectance near 633 nm missed the measured one by 4 percentage points in the median, but by 19 to 28 in copper, TiN and AuAl₂, and in an earlier test by 38 in VN."}, "notes": ["The spectrum is that of independent particles, without local fields or spin–orbit coupling. The free electrons' damping isn't calculated, but taken as 0.1 eV. The transitions between bands are smeared by 0.1 eV, and their lifetimes, which would smooth peaks and dips, are left out.", "A reflectance is a flat surface's at normal incidence, and the colour is that of its mirror reflection in daylight. They and ε are means over polarisations. The film is free-standing and has that mean ε, and the sunlight is AM1.5G. The sphere is far smaller than the wavelength, and a value for a range is a mean over photon energy. The dip is the lowest clear local minimum from 390 to 750 nm, and its place is only rough.", "The lowest plasmon is taken as the first energy at which ε₁ rises through zero with an ε₂ under 2, or under 5 if that zero is sharp. The strongest peak of energy loss can lie far higher. Over 8 eV ε₁ often grazes zero, so the plasmon can be many eV wide, and another zero could have counted. Its energy hasn't been tested against measurement."], "values": {"unscreened_plasma_energy_of_free_electrons_eV": 4.04, "lowest_plasmon_eV": 14.1, "interband_onset_eV": null, "reflectance_percent": {"450 nm": 53, "550 nm": 47, "633 nm": 43, "650 nm": 43}, "permittivity_at_633_nm": {"ε1": 11, "ε2": 14}, "dip_in_reflectance": {"wavelength_nm": 650, "reflectance_percent": 43}, "interband_ε2": {"0.5 eV": 24, "0.75 eV": 19, "1 eV": 12, "1.25 eV": 14, "1.5 eV": 29, "2 eV": 14, "3 eV": 19, "5 eV": 12}, "colour_CIELAB": {"L*": 74, "a*": -3, "b*": -6, "C*": 7}, "sunlight_absorbed_by_an_opaque_piece_percent": 50, "daylight_through_a_10_nm_film_percent": 23, "absorption_of_a_small_sphere_in_water_um2_per_um3": {"400 to 700 nm": 9.6, "700 to 1350 nm": 4.7}, "mean_interband_ε2_from_800_to_2500_nm": 19}, "structure": {"cell": {"a": 4.199}, "sites": [["Y", "1a", 0, 0, 0], ["Ir", "3c", 0, 0.5, 0.5], ["B", "1b", 0.5, 0.5, 0.5]], "relaxed_in": "r²SCAN", "starting_structure": "a calculated one, made by putting other elements into a structure from the Materials Project or the Crystallography Open Database and relaxing it with the learned potential PET-OMat"}, "ground_state": {"method": "r²SCAN", "program": "dft", "energy_above_hull_meV_per_atom": 39, "magnetic_order": "none"}, "notes_on_the_results": {"notes": ["The mean ε₁ first rises through zero at 0.89 eV, but with an ε₂ of 17 that is too damped to count as a plasmon. The lowest zero that is sharp, or has little loss, is the plasmon at 14.10 eV.", "Up to 8 eV, the mean ε₂ of the transitions between bands has local peaks of 25 at 0.6 eV, 29 at 1.5 eV, 26 at 2.6 eV and 15 at 5.4 eV. It is already over 1 at 0.3 eV, the lowest energy that is looked at, so no onset is given. A clear window, in which it stays under 1 just above the plasmon, is looked for only where the plasmon lies under 5 eV.", "Between 0.5 and 5 eV, a small sphere of it in water absorbs with its most prominent peak at 4.01 eV, where its cross-section for each volume is 32 μm² per μm³ and ε is 1.9 + 11i. The sphere's plasmon needs ε₁ near −3.5 and a small ε₂."]}, "run_times": {"this_property": ["r²SCAN single point with independent-particle optics (5 atoms, 864 k-points, 77 bands, k·p interpolation between the k-points): 23 s on 4 vCPUs (AMD EPYC)."]}}